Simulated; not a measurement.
{"material": "amorphous SiO₂/largely crystalline HfO₂ with an oxide layer of 75% Sr and 25% Y", "family": "dipole layers between amorphous silica and largely crystalline hafnia", "design": {"dopant": "Y", "codopant": "Sr", "share": 75}, "added_cations_1e14_per_cm2": {"Sr": 5.44, "Y": 1.81}, "method": "Learned potentials made this structure. NEP89 quenched the two films, and PET-MAD relaxed them, and then, with every mass set to 25 u, melted the middle of the stack at 5000 K, held it at 3200 K for 4.5 ps, cooled it to 1400 K in 9 ps and then to 100 K, and relaxed it. r²SCAN at 500 eV (PAW, Γ point, dipole correction) then relaxed it for up to 12 steps, towards 0.12 eV/Å. Atoms tagged 0 stayed where the potentials put them, and those tagged 2 moved as one body. The undoped stacks' and crystalline oxides' values were calculated beforehand in the DFT code, with the same PAW files. A threshold shift is the vacuum step of a blank, which is the same stack with a layer of HfO₂, less this stack's.", "check_against_measurements": "This method missed its check: for six elements, differences between mean shifts were 0.32 V off, where 0.25 was allowed and predicting no change gives 0.44. That supports a large change's direction, and not its size. The other quantities are unchecked. Measured with Sr alone, in other stacks: the most negative of five caps of unknown dose (Kirsch et al., Applied Physics Letters, 2008), whose shifts were 0.25 to 0.6 V in size (Sivasubramani et al., VLSI Symposium 2007). Measured with Y alone, in other stacks: −0.14 V for 0.1 nm of its oxide, and −0.22 V for 0.7 nm (Zheng et al., IEEE Transactions on Electron Devices, 2022).", "limits": "There is no silicon channel, gate metal or fixed charge, and the layer was put at the interface by hand. The potentials have no explicit long-range electrostatics. PET-MAD's energies favour large dipoles more than r²SCAN's do, so it probably exaggerates differences between layers. The slab's free faces can set its gap. The melt's height is fixed by an assumed volume for each oxide, which the added thickness mostly repeats.", "note": "This is one small glass. Its step scatters from glass to glass by 0.6 to 1.2 V, depending on the layer, so only the mean of many is a prediction. A state's shares are as the DFT code divides it among the atoms, and another division would give other shares.", "zero_of_the_shifts": "The blank only adds HfO₂ to HfO₂, which should shift nothing, yet its vacuum step lies 0.26 ± 0.05 V from that of the stack with no layer, for an unknown cause. So the zero of these shifts is unsure by about that much, and those from the blank were mostly more negative than the measured ones.", "threshold_shift_of_all_cells_V": {"mean": -1.021, "standard_error": 0.069, "cells": 126, "mean_from_the_stack_with_no_layer": -0.76}, "r2SCAN": {"vacuum_step_hafnia_less_silica_eV": -0.452, "slab_gap_eV": 4.14, "highest_filled_state_shares": {"Si": 0.0, "O": 0.94, "Hf": 0.05, "Sr": 0.01, "Y": 0.01}, "lowest_empty_state_shares": {"Si": 0.11, "O": 0.61, "Hf": 0.1, "Sr": 0.17, "Y": 0.01}, "threshold_shift_V": -1.327, "largest_force_left_eV_per_angstrom": 0.657, "dopants": {"Sr": {"effective_coordination_number": 5.46, "oxygen_bond_angstrom": 2.492, "share_of_its_oxygens_on_Si": 0.6, "share_of_its_oxygens_on_Hf": 0.52}, "Y": {"effective_coordination_number": 6.44, "oxygen_bond_angstrom": 2.306, "share_of_its_oxygens_on_Si": 0.4, "share_of_its_oxygens_on_Hf": 0.8}}, "Si_O_Si_bridges": 42, "oxygens_on_one_Si": 12, "O_O_bonds": 0}, "structure_from_the_learned_potentials": {"cell_angstrom": [10.5, 10.5, 29.0], "elements": "Si O O Si O O O O O O O O O O Si O O O O Si O Si O Si O O O Si O O Si O Si Si O O O O O Si O O Si Si Si Si Si O O O O O O Si Si O O O Si Si Si Si O O O O O O Si Si O O O O O Hf O O Hf Hf O O O Hf Hf O Hf O Hf O O Hf O O O O O O O O O O Hf Hf O Hf O Hf Hf Hf O O Hf O O O O O O O O Hf O O O O O O Hf O O Hf O Hf Hf O Hf O Hf Hf Hf O O O O O O O Sr O Y O O Sr Y Sr Sr O Sr Sr O", "tags": "01100000110010110111111101010010011001101110101111100110110000110000011012222112121222122211122222122121112111112111221112112121122211112221212211111111111111111", "positions_angstrom": [[5.218, 5.362, 8.175], [10.041, 10.226, 12.276], [6.511, 2.94, 9.927], [4.324, 3.213, 6.286], [1.137, 1.319, 6.102], [6.629, 0.207, 6.305], [0.399, 10.289, 8.256], [4.559, 6.758, 7.616], [1.905, 5.425, 9.578], [0.963, 4.174, 12.482], [2.836, 3.386, 5.644], [2.194, 7.564, 6.832], [1.068, 8.278, 9.975], [7.838, 1.337, 8.422], [1.553, 3.788, 9.373], [10.414, 3.713, 9.647], [4.456, 1.588, 6.415], [9.063, 9.247, 9.937], [5.75, 7.582, 13.282], [2.152, 1.68, 14.751], [5.468, 5.38, 9.757], [4.477, 9.718, 9.67], [3.692, 0.181, 10.82], [5.114, 3.724, 13.014], [0.028, 6.51, 5.684], [10.355, 8.054, 15.367], [10.154, 7.907, 7.837], [1.161, 6.675, 10.502], [5.563, 3.87, 5.41], [4.366, 4.037, 7.709], [8.881, 4.039, 15.25], [4.326, 9.26, 6.464], [7.028, 4.199, 6.112], [9.495, 5.055, 9.353], [10.1, 6.264, 10.231], [3.38, 8.829, 8.828], [7.637, 2.713, 6.32], [5.31, 8.647, 10.657], [5.002, 2.159, 12.494], [1.472, 2.885, 6.381], [1.691, 6.924, 11.983], [7.538, 9.212, 12.053], [5.977, 8.716, 12.195], [0.607, 7.782, 6.514], [2.284, 3.36, 12.172], [0.201, 0.11, 6.635], [8.776, 9.999, 11.354], [6.236, 4.444, 12.049], [1.603, 2.938, 15.598], [5.48, 4.016, 14.509], [5.182, 10.07, 12.876], [1.792, 2.91, 7.972], [9.182, 0.542, 6.324], [6.581, 4.451, 10.482], [7.201, 1.499, 9.884], [9.522, 5.233, 7.733], [6.088, 0.6, 10.654], [2.321, 2.974, 10.568], [10.381, 8.952, 9.069], [7.81, 1.194, 6.82], [5.103, 0.162, 6.856], [3.623, 8.076, 7.403], [1.159, 0.372, 14.844], [8.422, 1.103, 10.907], [5.194, 0.178, 8.464], [0.514, 9.245, 5.8], [6.644, 5.122, 7.407], [0.252, 3.848, 5.908], [9.777, 5.136, 6.146], [4.924, 0.756, 11.775], [8.065, 4.901, 10.078], [8.309, 4.967, 5.424], [3.926, 4.65, 20.014], [5.542, 8.592, 21.765], [5.543, 5.873, 21.581], [2.045, 7.127, 23.162], [2.044, 5.874, 21.581], [4.235, 1.685, 18.995], [9.335, 6.372, 19.58], [5.54, 1.872, 23.154], [7.396, 9.94, 19.603], [3.79, 0.579, 23.519], [3.49, 9.811, 19.986], [7.291, 9.71, 22.051], [0.292, 4.465, 22.068], [2.039, 3.347, 21.772], [1.943, 8.683, 19.41], [7.288, 3.019, 23.588], [9.039, 1.872, 23.157], [9.041, 3.35, 21.775], [1.433, 8.075, 17.591], [5.413, 5.957, 19.437], [7.795, 5.239, 15.462], [7.291, 8.274, 23.584], [2.035, 0.623, 21.567], [9.046, 5.878, 21.587], [9.038, 0.625, 21.568], [2.044, 8.594, 21.764], [0.233, 1.897, 19.057], [0.289, 3.018, 23.59], [5.54, 0.621, 21.567], [2.252, 3.271, 18.662], [3.791, 4.462, 22.061], [2.306, 1.333, 19.396], [6.252, 10.281, 17.288], [9.156, 6.783, 16.291], [3.793, 8.275, 23.583], [2.082, 5.315, 19.453], [3.142, 7.121, 16.895], [7.454, 3.815, 18.103], [10.204, 5.004, 15.408], [1.964, 0.007, 17.936], [5.542, 7.126, 23.163], [9.017, 7.806, 18.07], [0.659, 7.084, 19.8], [5.83, 5.034, 17.695], [7.288, 0.577, 23.523], [3.795, 5.83, 23.536], [5.118, 7.725, 17.125], [6.946, 7.237, 19.482], [3.582, 4.225, 12.649], [3.792, 9.71, 22.047], [3.416, 7.01, 19.093], [7.166, 4.665, 19.92], [7.293, 5.831, 23.541], [0.171, 4.658, 19.914], [9.043, 8.596, 21.773], [0.318, 9.799, 19.98], [9.338, 0.556, 19.256], [5.542, 3.346, 21.769], [0.3, 5.831, 23.544], [2.038, 1.872, 23.155], [6.268, 2.373, 17.3], [6.061, 1.013, 18.901], [7.022, 8.489, 17.937], [9.085, 5.257, 17.91], [0.293, 9.712, 22.049], [0.287, 0.577, 23.524], [9.045, 7.129, 23.169], [0.807, 9.562, 16.401], [7.291, 4.464, 22.066], [7.844, 2.041, 19.192], [3.789, 3.02, 23.584], [0.296, 8.275, 23.583], [1.864, 5.494, 17.449], [3.731, 5.856, 15.508], [8.669, 2.944, 14.116], [2.667, 8.546, 15.456], [4.677, 9.787, 15.453], [8.877, 3.089, 16.635], [5.856, 6.244, 15.18], [3.658, 1.371, 15.179], [2.121, 1.94, 13.043], [9.996, 2.307, 12.334], [0.474, 3.629, 17.452], [4.068, 3.36, 16.748], [7.911, 1.072, 15.838], [7.452, 7.791, 16.013], [1.67, 5.746, 14.156], [1.664, 9.307, 12.724], [9.571, 10.468, 17.28]]}, "structure_after_r2SCAN": {"cell_angstrom": [10.5, 10.5, 29.0], "elements": "Si O O Si O O O O O O O O O O Si O O O O Si O Si O Si O O O Si O O Si O Si Si O O O O O Si O O Si Si Si Si Si O O O O O O Si Si O O O Si Si Si Si O O O O O O Si Si O O O O O Hf O O Hf Hf O O O Hf Hf O Hf O Hf O O Hf O O O O O O O O O O Hf Hf O Hf O Hf Hf Hf O O Hf O O O O O O O O Hf O O O O O O Hf O O Hf O Hf Hf O Hf O Hf Hf Hf O O O O O O O Sr O Y O O Sr Y Sr Sr O Sr Sr O", "tags": "01100000110010110111111101010010011001101110101111100110110000110000011012222112121222122211122222122121112111112111221112112121122211112221212211111111111111111", "positions_angstrom": [[5.218, 5.362, 8.175], [10.122, 10.259, 12.176], [6.561, 2.982, 9.898], [4.324, 3.213, 6.286], [1.137, 1.319, 6.102], [6.629, 0.207, 6.305], [0.399, 10.289, 8.256], [4.559, 6.758, 7.616], [1.944, 5.477, 9.455], [1.128, 4.211, 12.28], [2.836, 3.386, 5.644], [2.194, 7.564, 6.832], [1.084, 8.293, 9.935], [7.838, 1.337, 8.422], [1.624, 3.841, 9.329], [10.488, 3.735, 9.645], [4.456, 1.588, 6.415], [9.049, 9.258, 9.9], [5.801, 7.524, 13.066], [2.202, 1.882, 14.593], [5.49, 5.39, 9.748], [4.476, 9.728, 9.645], [3.74, 0.218, 10.783], [5.267, 3.717, 12.977], [0.028, 6.51, 5.684], [10.422, 8.506, 14.942], [10.154, 7.907, 7.837], [1.232, 6.7, 10.439], [5.563, 3.87, 5.41], [4.366, 4.037, 7.709], [8.938, 4.398, 14.736], [4.326, 9.26, 6.464], [7.028, 4.199, 6.112], [9.553, 5.071, 9.354], [10.167, 6.27, 10.231], [3.38, 8.829, 8.828], [7.637, 2.713, 6.32], [5.377, 8.682, 10.563], [5.164, 2.147, 12.485], [1.472, 2.885, 6.381], [1.844, 6.929, 11.878], [7.596, 9.25, 12.028], [6.042, 8.731, 12.089], [0.607, 7.782, 6.514], [2.451, 3.394, 12.034], [0.201, 0.11, 6.635], [8.82, 10.035, 11.318], [6.337, 4.485, 12.018], [1.685, 3.29, 15.227], [5.705, 3.935, 14.468], [5.271, 10.077, 12.803], [1.792, 2.91, 7.972], [9.182, 0.542, 6.324], [6.64, 4.49, 10.452], [7.245, 1.541, 9.884], [9.522, 5.233, 7.733], [6.146, 0.631, 10.62], [2.524, 3.044, 10.432], [10.381, 8.952, 9.069], [7.81, 1.194, 6.82], [5.103, 0.162, 6.856], [3.623, 8.076, 7.403], [1.117, 0.645, 14.738], [8.472, 1.142, 10.885], [5.194, 0.178, 8.464], [0.514, 9.245, 5.8], [6.644, 5.122, 7.407], [0.252, 3.848, 5.908], [9.777, 5.136, 6.146], [4.978, 0.77, 11.724], [8.109, 4.949, 10.037], [8.309, 4.967, 5.424], [4.053, 5.177, 19.459], [5.624, 9.087, 21.258], [5.625, 6.368, 21.074], [2.128, 7.622, 22.656], [2.126, 6.369, 21.074], [4.156, 2.147, 18.66], [9.384, 6.851, 19.066], [5.622, 2.367, 22.647], [7.445, 10.357, 19.279], [3.872, 1.074, 23.012], [3.613, 10.238, 19.463], [7.373, 10.205, 21.544], [0.374, 4.96, 21.561], [2.122, 3.842, 21.265], [2.037, 9.137, 18.928], [7.371, 3.514, 23.081], [9.121, 2.367, 22.65], [9.124, 3.845, 21.269], [1.685, 8.683, 17.026], [5.523, 6.522, 18.861], [7.94, 5.667, 14.774], [7.373, 8.769, 23.078], [2.118, 1.118, 21.06], [9.128, 6.373, 21.08], [9.121, 1.12, 21.061], [2.126, 9.089, 21.257], [0.105, 2.44, 18.551], [0.372, 3.514, 23.083], [5.622, 1.116, 21.06], [2.219, 3.76, 18.242], [3.874, 4.957, 21.554], [2.205, 1.833, 18.951], [6.166, 10.648, 17.014], [9.237, 7.131, 15.756], [3.876, 8.77, 23.076], [2.116, 5.782, 18.996], [3.211, 7.381, 16.477], [7.528, 4.171, 17.786], [10.279, 5.317, 14.963], [1.811, 0.588, 17.465], [5.625, 7.621, 22.656], [9.32, 8.314, 17.473], [0.719, 7.592, 19.297], [6.018, 5.406, 17.251], [7.371, 1.072, 23.017], [3.877, 6.325, 23.029], [5.253, 7.934, 16.988], [7.262, 7.648, 18.953], [3.74, 4.223, 12.609], [3.875, 10.205, 21.54], [3.396, 7.471, 18.666], [7.28, 5.187, 19.477], [7.375, 6.326, 23.034], [0.201, 5.146, 19.419], [9.125, 9.092, 21.266], [0.388, 10.344, 19.472], [9.261, 1.092, 18.927], [5.624, 3.841, 21.262], [0.382, 6.326, 23.037], [2.121, 2.367, 22.648], [6.26, 2.738, 17.098], [5.961, 1.382, 18.656], [7.278, 9.0, 17.492], [9.096, 5.712, 17.405], [0.376, 10.207, 21.542], [0.369, 1.072, 23.017], [9.127, 7.624, 22.662], [0.398, 10.035, 16.263], [7.374, 4.959, 21.559], [7.744, 2.472, 18.991], [3.872, 3.515, 23.078], [0.379, 8.77, 23.076], [1.725, 6.005, 17.004], [3.907, 5.839, 15.437], [8.714, 3.25, 13.66], [3.007, 8.357, 14.75], [4.648, 9.966, 15.258], [8.8, 3.517, 16.163], [5.95, 6.422, 14.998], [3.683, 1.556, 15.078], [2.277, 1.975, 12.874], [10.203, 2.293, 12.151], [0.451, 4.092, 17.006], [4.104, 3.639, 16.537], [7.434, 1.714, 15.324], [7.492, 8.118, 15.628], [1.97, 5.709, 13.959], [1.604, 9.173, 12.933], [9.161, 10.917, 16.923]]}, "run_times": ["melt and quench of 2 cells with the learned potential PET-MAD, 64 runs (161 atoms): 2,506 to 7,075 s each on 4 vCPUs (AMD EPYC, Intel Xeon).", "r²SCAN relaxation, 128 runs (161 atoms): 135 to 1,122 s each on 16 vCPUs (AMD EPYC, Intel Xeon).", "HSE06 single point, 4 runs (161 atoms): 545 to 1,214 s each on 16 vCPUs (AMD EPYC, Intel Xeon)."]}